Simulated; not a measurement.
{"formula": "Mg2Ru5GaB2", "space_group": "Pmc2_1", "property": "orbital make-up of the electronic states", "method": {"name": "r²SCAN, with Löwdin's projections of the states", "program": "our DFT code", "known_error": "In our tests on 61 crystals, our DFT code and VASP agreed within 0.05 eV on a centre and 1 point on a share nine times in ten, but another choice of orbitals often changes a share by 10 to 60% of itself, and typically moves a centre by 0.1 eV, or by 0.3 for an early metal's d and 0.7 for a metal's p."}, "notes": ["Our DFT code projects the states on free atoms' orbitals, made orthogonal by Löwdin's method, and our own script averages over energy, so counts and shares are approximate.", "A shell's centre is the mean energy of the middle 80% of its filled states, over all its element's atoms, and its marks are the means around their 10% and 90% points. Its count includes its share of the bonds, so a formally empty shell has one too.", "Energies are from the Fermi level, and states are counted down to −12 eV, or −17 for Ga 4s, Ga 4p and B 2p. A shell may have gaps between its marks, so its centre is a mean and needn't be a level. Weight in a distant band can pull a mark far out, and the centre too.", "Densities of states are of both spins, and are converged to about 5%, except beside narrow peaks and in dips. Those at the Fermi level are averaged over about 0.1 eV, so beside a steep edge they take in its tail.", "The rest of the states lies in shells that aren't named, such as most elements' outer s, or in no orbital, as between the atoms. Most metals' empty p shells aren't projected on, so their neighbours' counts and shares take in part of that weight."], "caution": "The crystal's structure or ground state is in some doubt; see the notes after the results.", "structure": {"cell": {"a": 2.926, "b": 9.413, "c": 9.297}, "sites": [["Mg", "2a", 0, 0.083, 0], ["Mg", "2a", 0, 0.4167, 0.3733], ["Ru", "2b", 0.5, 0.0194, 0.7492], ["Ru", "2b", 0.5, 0.1779, 0.4927], ["Ru", "2b", 0.5, 0.246, 0.1925], ["Ru", "2b", 0.5, 0.3361, 0.9196], ["Ru", "2b", 0.5, 0.4545, 0.6323], ["Ga", "2a", 0, 0.2427, 0.7139], ["B", "2a", 0, 0.1323, 0.3339], ["B", "2a", 0, 0.3867, 0.0841]], "relaxed_in": "r²SCAN", "starting_structure": "a calculated one from the Alexandria database"}, "values": {"filled_shells": {"Ru 4d": {"electrons_per_atom": 7.4, "centre_eV": -2.47, "lower_mark_eV": -5.3, "upper_mark_eV": -0.5}, "Ga 4s": {"electrons_per_atom": 1.1, "centre_eV": -7.22, "lower_mark_eV": -9.2, "upper_mark_eV": -3.8}, "Ga 4p": {"electrons_per_atom": 2.3, "centre_eV": -3.51, "lower_mark_eV": -6.8, "upper_mark_eV": -1.0}, "B 2p": {"electrons_per_atom": 2.4, "centre_eV": -4.2, "lower_mark_eV": -6.0, "upper_mark_eV": -1.6}}, "states_at_the_fermi_level_per_eV_per_atom": 0.68, "mean_states_per_eV_per_atom_in_ranges_from_the_fermi_level": {"−1.5 to 0 eV": 0.95, "−0.3 to 0 eV": 0.84, "0 to 0.3 eV": 0.68, "0 to 1.5 eV": 0.4}, "shares_at_the_fermi_level_percent": {"Ru 4d": 86, "B 2p": 4, "Ga 4p": 3, "the rest": 7}, "states_at_the_fermi_level_per_eV_per_atom_of_its_element": {"Ru 4d": 1.16, "Ga 4s": 0.013, "Ga 4p": 0.21, "B 2p": 0.14}}, "ground_state": {"method": "r²SCAN", "program": "our DFT code", "energy_above_hull_meV_per_atom": 54, "magnetic_order": "antiferromagnetic", "kind_of_order_is_decided_in_this_method": false}, "notes_on_the_results": {"notes": ["Within 1.5 eV of the Fermi level the density of states, per eV and atom and averaged over about 0.1 eV, is highest (1.11) at −0.75 eV. Within 1.5 eV of the Fermi level it is lowest (0.18) at +1.35 eV.", "The remaining notes are on the crystal's structure and ground state.", "The crystal's relaxation began in space group P4/mbm with 20 atoms in the primitive cell, and didn't keep that symmetry.", "The magnetic order is undecided, since the lowest states are too close to rank with confidence. DFT often gives a metal weak moments that the real one lacks, so this one's may not be real.", "The ground state leaves out spin–orbit coupling, which is strong on Ru, and can change or remove the moments, and with them the order and any gap."]}, "run_times": {"this_property": ["Our DFT code, r²SCAN single point with density of states (20 atoms, 192 k-points, 1,078-point k-mesh for the density of states, spin-polarised): 3.5 min on 16 vCPUs (AMD EPYC)."]}}